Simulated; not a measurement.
{"formula": "SiP", "space_group": "C2/m", "property": "one free layer's structure and bands, and the energy to peel it off the crystal", "method": {"name": "r²SCAN+rVV10, with HSE06 for the gap that is marked so", "program": "dft", "known_error": "In our tests its exfoliation energies lay within the wide scatter of measurements for three crystals and 35% under the one measurement for a fourth, the gaps of 11 monolayers were on average a fifth narrower than tunnelling spectra give on a substrate (which itself narrows them), and the ionisation energies of three dichalcogenides were within 0.15 eV of the usual values on a substrate, so that with the narrow gaps their affinities came out 0.4 to 0.6 eV too large, while wide-gap BN's ionisation energy was 1.5 eV too small. Those tests were all without HSE06."}, "notes": ["Here k is in the reciprocal vectors of the layer's cell.", "The layer's values leave out spin–orbit coupling.", "The layer was relaxed with about 14 Å of vacuum between its images, keeping its symmetry, and wasn't tested for distortions or unstable vibrations. Its cell is converged to about 0.3% by its stress, with any steps made between relaxations in fixed cells.", "The space group and the ground state are the bulk crystal's, as are the sizes of the errors in the later notes, though their warnings about the method hold for the layer too.", "The remaining notes are on the crystal's structure and ground state.", "The gap in r²SCAN+rVV10 is typically 20 to 30% too narrow, by our tests."], "caution": "Some of these results are doubtful; see the notes after them.", "structure": {"free_layer": {"layer_group_in_its_standard_setting": "c2/m11", "cell": {"a": 3.514, "b": 10.361, "gamma": 99.76}, "columns": ["element", "x", "y", "height_Å"], "atoms": [["Si", 0.6827, 0.3654, -1.28], ["Si", 0.3206, 0.6411, -1.062], ["Si", 0.0554, 0.1108, -0.295], ["Si", 0.9446, 0.8892, 0.295], ["Si", 0.6794, 0.3589, 1.062], ["Si", 0.3173, 0.6346, 1.28], ["P", 0.2294, 0.4588, -2.343], ["P", 0.5738, 0.1476, -1.69], ["P", 0.8847, 0.7695, -1.643], ["P", 0.1153, 0.2305, 1.643], ["P", 0.4262, 0.8524, 1.69], ["P", 0.7706, 0.5412, 2.343]], "relaxed_in": "r²SCAN+rVV10"}, "bulk_crystal": {"cell": {"a": 15.849, "b": 3.522, "c": 9.349, "beta": 107.69}, "sites": [["Si", "4i", 0.0686, 0, 0.0941], ["Si", "4i", 0.2597, 0, 0.7058], ["Si", "4i", 0.3676, 0, 0.5818], ["P", "4i", 0.0426, 0, 0.3226], ["P", "4i", 0.3501, 0, 0.9457], ["P", "4i", 0.3342, 0, 0.329]], "relaxed_in": "r²SCAN+rVV10", "starting_structure": "a guess, made by putting other elements into a known structure and scaling its cell"}}, "values": {"exfoliation_energy_meV_per_Å2": 16.2, "exfoliation_energy_meV_per_atom": 49, "layer_band_gap_eV": 2.15, "layer_gap_is_direct": null, "layer_least_direct_gap_eV": 2.19, "layer_least_direct_gap_at": "a point near k = (0, 0.44)", "layer_band_gap_hse06_eV": 2.59, "layer_ionisation_energy_eV": 6.06, "layer_electron_affinity_eV": 3.91, "layer_magnetic_order": "none", "layer_thickness_between_outermost_nuclei_Å": 4.69, "layer_strain_when_freed_percent": {"least": -0.4, "greatest": -0.2}, "layer_spacing_in_the_crystal_Å": 6.88, "shortest_contact_between_layers_Å": 3.67}, "ground_state": {"method": "r²SCAN+rVV10", "program": "dft", "energy_above_hull_meV_per_atom": 0, "magnetic_order": "none"}, "notes_on_the_results": {"notes": ["The layer's gap comes out indirect, with its valence top at a point near k = (0.11, 0.44) and its conduction bottom at Γ, but by under 0.1 eV, too little for the method to settle.", "In HSE06, by the DFT code, at the same positions and without spin–orbit coupling, the layer's gap is 2.59 eV, direct or nearly so. The crystal's gap in HSE06 is 1.63 eV.", "The shortest contact between the crystal's layers is P–P, which may be partly a chemical bond, unlike those in the van der Waals crystals of our tests."]}, "run_times": {"this_property": ["r²SCAN+rVV10 single point, 5 runs (12 atoms): from 7 s to 11 s (both of those: 84 k-points) on 4 vCPUs (AMD EPYC), summing to 45 s.", "r²SCAN+rVV10 single point, 5 runs (12 atoms, 84 k-points): 4 to 6 s each on 16 vCPUs (AMD EPYC), summing to 26 s.", "r²SCAN+rVV10 relaxation in a fixed cell, 4 runs (12 atoms, 21 k-points, cell with vacuum): from 7 s to 10 s (both of those: 5 steps) on 16 vCPUs (AMD EPYC), summing to 35 s.", "r²SCAN+rVV10 single point with band energies, 4 runs (12 atoms, 21 k-points, cell with vacuum): from 7 s (bands at 11 k-points) to 12 s (bands at 53 k-points) on 16 vCPUs (AMD EPYC), summing to 41 s.", "r²SCAN+rVV10 single point with band energies (12 atoms, 21 k-points, bands at 6 k-points, cell with vacuum): 13 s on 4 vCPUs (AMD EPYC).", "HSE06 single point with band energies (12 atoms, 20 k-points, bands at 5 k-points): 24 s on 32 vCPUs (AMD EPYC).", "HSE06 single point with band energies (12 atoms, 60 k-points, bands at 4 k-points): 11 s on 16 vCPUs (AMD EPYC).", "Together these used 47 vCPU-minutes."]}}